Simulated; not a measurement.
{"formula": "CaCoF6", "space_group": "R-3", "property": "band gap", "method": {"name": "HSE06, without phonons or spin–orbit coupling", "program": "dft", "known_error": "In our tests on 44 magnetic insulators of 3d metals, HSE06 missed the measured gap, mostly an edge of absorption, by 0.7 eV on average, and was usually too wide."}, "notes": ["The least direct gap is taken within one spin.", "Excitations within a partly filled d shell can absorb light far below this gap.", "Coordinates of k are in the reciprocal axes of the conventional cell.", "The remaining notes are on the crystal's structure and ground state.", "r²SCAN+U can choose the wrong magnetic order, or give one to a crystal that really has none."], "caution": "The crystal's structure or ground state is in some doubt; see the notes after the results.", "values": {"band_gap_eV": 3.69, "gap_type": "indirect", "valence_top_at": "zone-boundary point k = (0.5, 0, 0.5)", "conduction_bottom_at": "Γ", "least_direct_gap_eV": 3.83, "least_direct_gap_at": "zone-boundary point k = (0.5, 0, 0.5)", "sizes_of_the_largest_moments_within_atomic_spheres_μB": {"Co": 0.92}}, "structure": {"cell": {"a": 5.105, "c": 13.934}, "sites": [["Ca", "3a", 0, 0, 0], ["Co", "3b", 0, 0, 0.5], ["F", "18f", -0.0097, 0.2807, 0.5737]], "relaxed_in": "r²SCAN+U (U = 2.3 eV on Co)", "starting_structure": "a calculated one from the Materials Project"}, "ground_state": {"method": "r²SCAN+U", "program": "dft", "energy_above_hull_meV_per_atom": 0, "band_gap_eV": 2.08, "magnetic_order": "ferromagnetic", "kind_of_order_is_decided_in_this_method": false}, "notes_on_the_results": {"notes": ["Both edges belong to the minority spin.", "The remaining notes are on the crystal's structure and ground state.", "The magnetic order is undecided, since the lowest states are too close to rank with confidence.", "The gap depends on the order: in r²SCAN+U and on the same k-points, another state, with opposed spins and no net moment, has a gap that is 0.14 eV wider."]}, "run_times": {"this_property": ["HSE06 single point (8 atoms, 4×4×4 k-mesh, spin-polarised): 9 s on 16 vCPUs (AMD EPYC)."]}}